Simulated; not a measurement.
{"formula": "Ni6In2C", "space_group": "P4/mmm", "property": "Bader charges", "method": {"name": "r²SCAN, with Bader's analysis of the density", "program": "our DFT code", "known_error": "In our tests on over 100 crystals, our DFT code's and VASP's mean charges of an element differed by 0.01 e in the median, and by about 0.3 e at most, in perchlorates, where our DFT code's match a calculation with all the electrons."}, "notes": ["Sites are numbered by element in the order of the structure's list, and are given only where an element's atoms differ by 0.05 e or more.", "A Bader charge is not an oxidation state: in a salt it's usually smaller, and in an alloy it also counts how the atoms share the space.", "Our own script averages the atoms' charges, and gives any maximum of the density on a bond between two like atoms of a non-metal or metalloid to those atoms.", "Electrons between the atoms, as in an electride, count as an atom's unless the density has a maximum there."], "caution": "The crystal's structure or ground state is in some doubt; see the notes after the results.", "structure": {"cell": {"a": 3.81, "c": 7.398}, "sites": [["Ni", "2e", 0, 0.5, 0.5], ["Ni", "2f", 0, 0.5, 0], ["Ni", "2g", 0, 0, 0.254], ["In", "2h", 0.5, 0.5, 0.2603], ["C", "1a", 0, 0, 0]], "relaxed_in": "r²SCAN", "starting_structure": "a calculated one from the Materials Project"}, "values": {"mean_charges_e": {"Ni": -0.01, "In": 0.54, "C": -1.02}, "charges_of_unlike_sites_e": {"Ni1": -0.2, "Ni2": 0.17, "Ni3": 0.0}, "mean_basin_volumes_Å3": {"Ni": 11.6, "In": 14.9, "C": 8.0}}, "ground_state": {"method": "r²SCAN", "program": "our DFT code", "energy_above_hull_meV_per_atom": 50, "magnetic_order": "ferromagnetic", "kind_of_order_is_decided_in_this_method": false}, "notes_on_the_results": {"notes": ["The remaining notes are on the crystal's structure and ground state.", "The crystal lies 50 meV per atom above another structure of this formula, one built by analogy with a form of Ni₆In₂N, in space group Fm-3m.", "The magnetic order is undecided, since the lowest states are too close to rank with confidence. DFT often gives a metal weak moments that the real one lacks, so this one's may not be real."]}, "run_times": {"this_property": ["Our DFT code, r²SCAN single point with Bader charges (9 atoms, 810 k-points, spin-polarised): 2.0 min on 4 vCPUs (Intel Xeon)."]}}